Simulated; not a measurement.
{"formula": "Sc2MnPtC", "space_group": "P4/mmm", "property": "magnetic ordering temperature, exchange couplings and magnons", "method": {"name": "r²SCAN linear response, with a classical Monte Carlo", "program": "The DFT code and UppASD 6.0.2"}, "notes": ["The spins are turned slightly, with all the electrons free to relax, and the energy is mapped on E = −Σ J e·e over pairs of unit vectors, so a positive J favours parallel spins.", "The model leaves out anisotropy, which can hold a collinear order against a small gain.", "The Curie–Weiss temperature is much rougher than an ordering temperature, and can have the wrong sign where couplings compete.", "A coupling's neighbours are the number of such pairs that an atom of its first site has, on average.", "The values leave out spin–orbit coupling.", "The remaining notes are on the crystal's structure and ground state.", "r²SCAN can give a metal moments that are too large, or that the real one lacks, and can choose the wrong order."], "caution": "Some of these results are doubtful; see the notes after them.", "structure": {"cell": {"a": 4.48, "c": 3.841}, "sites": [["Sc", "2e", 0, 0.5, 0.5], ["Mn", "1a", 0, 0, 0], ["Pt", "1c", 0.5, 0.5, 0], ["C", "1b", 0, 0, 0.5]], "relaxed_in": "r²SCAN", "starting_structure": "a calculated one from the Alexandria database"}, "values": {"neel_temperature_K": null, "mean_field_temperature_K": null, "curie_weiss_temperature_K": -839, "model_keeps_the_order": false, "magnon_bandwidth_meV": null, "mean_spins_with_what_they_induce_μB": {"Mn": 2.89}, "chief_couplings": [{"pair": "Mn–Mn", "distance_Å": 3.84, "neighbours": 2, "spins": "opposed", "J_meV": -120.0}, {"pair": "Mn–Mn", "distance_Å": 4.48, "neighbours": 4, "spins": "half opposed", "J_meV": 23.2}, {"pair": "Mn–Mn", "distance_Å": 5.9, "neighbours": 4, "spins": "opposed", "J_meV": 2.1}, {"pair": "Mn–Mn", "distance_Å": 5.9, "neighbours": 4, "spins": "parallel", "J_meV": 0.6}, {"pair": "Mn–Mn", "distance_Å": 6.34, "neighbours": 4, "spins": "opposed", "J_meV": -20.0}, {"pair": "Mn–Mn", "distance_Å": 7.41, "neighbours": 8, "spins": "parallel", "J_meV": 2.3}, {"pair": "Mn–Mn", "distance_Å": 12.67, "neighbours": 4, "spins": "parallel", "J_meV": -8.6}]}, "ground_state": {"method": "r²SCAN", "program": "dft", "energy_above_hull_meV_per_atom": 0, "magnetic_order": "antiferromagnetic"}, "notes_on_the_results": {"notes": ["In this calculation it is a metal.", "All of one atom's couplings add up to: Mn +323 meV. In such a sum each counts as positive where it favours this order. The model fades them out between 12 and 24 Å, and each sum is of the faded ones, though the chief couplings are given whole. In the model, parallel spins lie 270 meV per spin above this order, with the structure held.", "Cooled in UppASD, the model ends in a spiral or canted state, 3.1 meV per spin below this order. That gain is 1.9% of the cooled state's energy. In that state the Mn–Mn pairs at 4.48 Å that are opposed in this order have a mean cosine of +1.00, and the Mn–Mn pairs at 4.48 Å that are parallel in this order have a mean cosine of −0.65.", "In a classical Monte Carlo (UppASD) the cooled state orders at 619 K, against 1270 K in mean field. Since that state isn't the collinear order that was calculated, neither of its temperatures is given as a value. Couplings from small turns may not hold so far from the calculated order, so they suggest only that turning some spins would lower it.", "The response is on a k-mesh of 686 points, with a smearing of 0.1 eV.", "A metal's distant couplings converge slowly. In our test on 142 metals of up to 16 atoms, by the force theorem, a k-mesh 1.5 times as fine, with the couplings faded out by 36 Å, changed the mean-field temperature by a median 1%. It changed those stiffnesses and magnon speeds that we would give as values by a median 3%, and one in ten by over 14%, and it reversed the order's stability against small turns in 9 of the metals."]}, "run_times": {"this_property": ["r²SCAN single point (10 atoms, 90 k-points, spin-polarised, light settings): 12 s on 4 vCPUs (AMD EPYC).", "r²SCAN single point with exchange couplings (10 atoms, 686 k-points, spin-polarised): 16 min on 8 vCPUs (Intel Xeon).", "UppASD, classical Heisenberg Monte Carlo temperature scan with the model's ground state (2 spins and 756 couplings per cell, supercells of some thousands of spins): 11 min on 2 vCPUs (AMD EPYC).", "Together these used 2.5 vCPU-hours."]}}